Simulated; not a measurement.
{"material": "amorphous SiO₂/largely crystalline HfO₂ with an oxide layer of 50% Al and 50% Be, at 3.6×10¹⁴ cations/cm²", "family": "thinner and thicker dipole layers between amorphous silica and largely crystalline hafnia", "design": {"dopant": "Be", "codopant": "Al", "share": 50, "cations": 4}, "added_cations_1e14_per_cm2": {"Al": 1.81, "Be": 1.81}, "method": "Learned potentials made this structure. NEP89 quenched the two films, and PET-MAD relaxed them, and then, with every mass set to 25 u, melted the middle of the stack at 5000 K, held it at 3200 K for 4.5 ps, cooled it to 1400 K in 9 ps and then to 100 K, and relaxed it. r²SCAN at 500 eV (PAW, Γ point, dipole correction) then relaxed it for up to 12 steps, towards 0.12 eV/Å. Atoms tagged 0 stayed where the potentials put them, and those tagged 2 moved as one body. The undoped stacks' and crystalline oxides' values were calculated beforehand in the DFT code, with the same PAW files. A threshold shift is the vacuum step of a blank, which is the same stack with a layer of HfO₂, less this stack's. The blank's layer has as many cations as this one. What HSE06 adds to the blank is taken from a blank with eight. No cell was tested for whether bonds still join the silica to the hafnia.", "check_against_measurements": "At this dose the method failed its check. With La, Al and Y, mean shifts from the blank were 0.165 V off, where predicting no shift gives 0.166, though the three came out in the measured order. From the stack with no layer, which wasn't the check's zero, they were 0.05 V off. The measured values were interpolated or scaled from other doses, and the other elements and quantities are unchecked at this one. Measured with Al alone, in other stacks: +40 mV for each 10¹⁴/cm² (Suarez-Segovia et al., IEEE Electron Device Letters), and +0.12 V for 0.56 nm of its oxide (Zheng et al., IEEE Transactions on Electron Devices, 2022). No measured shift was compared for Be.", "limits": "There is no silicon channel, gate metal or fixed charge, and the layer was put at the interface by hand. The potentials have no explicit long-range electrostatics. PET-MAD's energies favour large dipoles more than r²SCAN's do, so it probably exaggerates differences between layers. The slab's free faces can set its gap. The melt's height is fixed by an assumed volume for each oxide, which the added thickness mostly repeats.", "note": "This is one small glass. Its step scatters from glass to glass by 0.6 to 1.2 V, depending on the layer, so only the mean of many is a prediction. A state's shares are as the DFT code divides it among the atoms, and another division would give other shares.", "zero_of_the_shifts": "The blank only adds HfO₂ to HfO₂, which should shift nothing, yet its vacuum step lies 0.21 ± 0.05 V from that of the stack with no layer, for an unknown cause. So the zero of these shifts is unsure by about that much, and those from the blank were mostly more negative than the measured ones.", "threshold_shift_of_all_cells_V": {"mean": 0.135, "standard_error": 0.071, "cells": 126, "mean_from_the_stack_with_no_layer": 0.341}, "r2SCAN": {"vacuum_step_hafnia_less_silica_eV": -1.829, "slab_gap_eV": 4.244, "highest_filled_state_shares": {"O": 0.95, "Si": 0.03, "Hf": 0.0, "Be": 0.02, "Al": 0.0}, "lowest_empty_state_shares": {"O": 0.39, "Si": 0.0, "Hf": 0.6, "Be": 0.0, "Al": 0.0}, "threshold_shift_V": 0.319, "largest_force_left_eV_per_angstrom": 0.644, "dopants": {"Al": {"effective_coordination_number": 3.93, "oxygen_bond_angstrom": 1.772, "share_of_its_oxygens_on_Si": 0.38, "share_of_its_oxygens_on_Hf": 0.88}, "Be": {"effective_coordination_number": 2.62, "oxygen_bond_angstrom": 1.505, "share_of_its_oxygens_on_Si": 1.0, "share_of_its_oxygens_on_Hf": 0.17}}, "Si_O_Si_bridges": 42, "oxygens_on_one_Si": 12, "O_O_bonds": 0}, "structure_from_the_learned_potentials": {"cell_angstrom": [10.5, 10.5, 27.0], "elements": "O O O O O O Si O Si Si Si O O O O O Si Si Si O O O O O O Si Si Si O O O Si O O O O Si O O O O Si O O O O Si Si O O Si Si O O Si O O O O O Si Si Si Si O O O Si O O O Si O O Hf O O Hf O Hf O O O Hf O Hf O O O O Hf O Hf Hf Hf Hf O O O O O O Hf O O O Hf O Hf O O O O Hf O O Hf Hf O O O Hf O O Hf O Hf O O O Hf Hf O O O Hf Hf O O O O Hf O O O O O O Be Al Al Be O", "tags": "101110011011010001010010011000100001011110010000100011110011111001010101211122122221221112212111211211222111121122221212211221122111221221112221111111111", "positions_angstrom": [[8.065, 2.59, 9.742], [5.072, 6.774, 6.374], [2.617, 4.103, 10.293], [8.775, 9.988, 13.574], [10.17, 8.505, 11.793], [7.881, 7.636, 6.037], [1.552, 8.604, 6.379], [6.762, 8.27, 10.983], [3.774, 5.113, 9.697], [4.148, 9.952, 6.212], [6.67, 2.466, 13.105], [5.196, 4.54, 10.286], [2.979, 3.093, 6.281], [2.328, 2.555, 12.514], [3.766, 5.393, 8.104], [9.77, 1.144, 8.469], [4.413, 2.364, 6.513], [2.44, 8.999, 13.586], [8.202, 1.289, 8.872], [0.745, 6.916, 9.786], [1.189, 4.68, 7.863], [5.832, 3.13, 6.205], [0.301, 0.608, 12.333], [2.469, 7.542, 7.244], [9.342, 5.638, 5.316], [10.418, 8.288, 10.185], [1.546, 1.275, 13.15], [9.357, 4.074, 5.762], [6.7, 7.83, 8.228], [0.802, 9.751, 7.243], [8.931, 8.172, 9.564], [0.252, 5.694, 8.724], [4.373, 0.968, 5.664], [9.897, 6.681, 7.724], [2.63, 5.498, 5.781], [0.623, 9.685, 9.727], [3.447, 0.871, 8.666], [8.295, 2.599, 13.219], [4.868, 9.664, 12.038], [6.19, 2.316, 11.532], [4.956, 6.996, 12.53], [7.42, 2.819, 6.485], [1.883, 1.278, 8.483], [2.849, 5.257, 12.588], [0.444, 3.66, 5.675], [4.423, 2.023, 8.101], [1.805, 4.212, 6.406], [0.62, 0.262, 8.482], [9.561, 5.086, 14.364], [3.784, 10.035, 7.804], [9.432, 7.019, 6.184], [6.34, 7.835, 6.651], [2.728, 0.072, 12.973], [9.774, 4.781, 9.579], [7.414, 8.694, 9.511], [0.455, 4.146, 11.998], [8.34, 2.939, 5.076], [7.462, 1.465, 7.418], [2.475, 7.933, 12.358], [3.622, 0.651, 10.231], [2.052, 4.019, 11.834], [5.764, 8.405, 12.28], [3.436, 6.68, 12.011], [3.541, 6.37, 6.829], [8.438, 3.956, 7.161], [7.532, 10.34, 9.388], [2.795, 9.296, 5.507], [6.21, 3.963, 11.379], [5.598, 9.187, 6.087], [7.714, 4.625, 11.158], [0.24, 7.899, 5.64], [10.198, 9.679, 12.911], [7.901, 3.113, 19.905], [6.337, 8.7, 13.879], [2.646, 6.73, 17.76], [9.299, 6.939, 16.409], [7.9, 10.114, 19.906], [4.062, 1.36, 20.402], [3.547, 6.551, 10.403], [1.397, 6.608, 21.498], [7.945, 1.362, 21.863], [10.429, 6.61, 20.104], [10.428, 3.11, 20.106], [7.78, 3.124, 17.768], [2.692, 4.859, 21.874], [1.397, 3.108, 21.498], [1.527, 1.049, 17.545], [3.967, 3.034, 16.262], [0.941, 3.374, 16.828], [7.944, 4.861, 21.861], [6.652, 3.108, 21.492], [4.374, 10.112, 16.406], [9.314, 4.86, 20.39], [2.627, 2.936, 17.746], [5.225, 8.177, 15.782], [7.912, 10.159, 17.733], [0.251, 1.359, 21.918], [1.228, 5.918, 16.774], [3.941, 1.354, 18.252], [5.505, 1.358, 21.924], [6.605, 8.454, 17.472], [3.499, 8.541, 14.671], [1.398, 10.108, 21.498], [0.25, 4.86, 21.92], [2.651, 6.612, 19.916], [9.047, 4.871, 18.104], [10.105, 4.931, 16.276], [6.497, 4.922, 18.121], [5.208, 4.831, 16.637], [10.427, 10.109, 20.107], [1.017, 1.502, 14.659], [6.438, 3.22, 16.199], [5.175, 10.109, 20.111], [6.651, 6.608, 21.491], [2.692, 1.362, 21.875], [5.504, 8.358, 21.923], [5.395, 1.409, 16.438], [9.315, 1.359, 20.39], [6.093, 4.061, 13.086], [2.65, 3.114, 19.915], [7.902, 6.613, 19.905], [7.676, 6.711, 17.68], [3.855, 8.337, 18.324], [2.692, 8.361, 21.872], [4.064, 8.359, 20.401], [1.432, 8.534, 17.387], [2.869, 10.038, 17.788], [5.504, 4.859, 21.923], [7.944, 8.36, 21.86], [9.068, 3.002, 16.193], [9.158, 4.279, 12.687], [10.451, 1.516, 16.37], [0.25, 8.358, 21.92], [5.175, 3.109, 20.111], [9.639, 10.042, 16.471], [6.652, 10.108, 21.492], [9.315, 8.359, 20.39], [4.032, 6.575, 16.307], [9.065, 8.416, 18.337], [6.606, 1.352, 18.005], [5.176, 6.608, 20.109], [4.062, 4.858, 20.402], [2.65, 10.115, 19.916], [3.643, 4.818, 18.191], [9.135, 1.413, 18.225], [6.153, 1.253, 14.034], [0.851, 9.148, 14.015], [6.452, 6.389, 16.0], [8.542, 4.015, 9.817], [7.208, 10.253, 14.218], [10.219, 8.402, 16.935], [3.817, 0.082, 11.564], [6.977, 10.471, 15.934]]}, "structure_after_r2SCAN": {"cell_angstrom": [10.5, 10.5, 27.0], "elements": "O O O O O O Si O Si Si Si O O O O O Si Si Si O O O O O O Si Si Si O O O Si O O O O Si O O O O Si O O O O Si Si O O Si Si O O Si O O O O O Si Si Si Si O O O Si O O O Si O O Hf O O Hf O Hf O O O Hf O Hf O O O O Hf O Hf Hf Hf Hf O O O O O O Hf O O O Hf O Hf O O O O Hf O O Hf Hf O O O Hf O O Hf O Hf O O O Hf Hf O O O Hf Hf O O O O Hf O O O O O O Be Al Al Be O", "tags": "101110011011010001010010011000100001011110010000100011110011111001010101211122122221221112212111211211222111121122221212211221122111221221112221111111111", "positions_angstrom": [[8.139, 2.622, 9.696], [5.072, 6.774, 6.374], [2.795, 4.056, 10.187], [8.882, 10.069, 13.09], [10.387, 8.394, 11.707], [7.881, 7.636, 6.037], [1.552, 8.604, 6.379], [6.988, 8.146, 10.934], [3.807, 5.22, 9.688], [4.148, 9.952, 6.212], [6.86, 2.694, 12.877], [5.293, 4.836, 10.196], [2.979, 3.093, 6.281], [2.779, 2.365, 12.27], [3.766, 5.393, 8.104], [9.77, 1.144, 8.469], [4.413, 2.364, 6.513], [2.482, 8.97, 13.721], [8.202, 1.289, 8.872], [0.812, 6.895, 9.723], [1.189, 4.68, 7.863], [5.832, 3.13, 6.205], [0.587, 0.524, 12.091], [2.469, 7.542, 7.244], [9.342, 5.638, 5.316], [10.518, 8.283, 10.092], [1.861, 1.185, 12.854], [9.357, 4.074, 5.762], [6.7, 7.83, 8.228], [0.802, 9.751, 7.243], [9.04, 8.251, 9.447], [0.252, 5.694, 8.724], [4.373, 0.968, 5.664], [9.897, 6.681, 7.724], [2.63, 5.498, 5.781], [0.724, 9.684, 9.702], [3.447, 0.871, 8.666], [8.483, 2.817, 12.828], [4.851, 9.324, 11.636], [6.208, 2.61, 11.357], [5.165, 6.845, 12.5], [7.42, 2.819, 6.485], [1.883, 1.278, 8.483], [3.082, 5.062, 12.567], [0.444, 3.66, 5.675], [4.423, 2.023, 8.101], [1.805, 4.212, 6.406], [0.62, 0.262, 8.482], [9.958, 5.302, 13.728], [3.784, 10.035, 7.804], [9.432, 7.019, 6.184], [6.34, 7.835, 6.651], [2.905, -0.14, 12.854], [9.832, 4.787, 9.688], [7.493, 8.687, 9.461], [0.772, 3.785, 11.861], [8.34, 2.939, 5.076], [7.462, 1.465, 7.418], [2.688, 7.698, 12.774], [3.623, 0.638, 10.217], [2.361, 3.83, 11.73], [5.885, 8.276, 12.119], [3.596, 6.55, 12.118], [3.541, 6.37, 6.829], [8.438, 3.956, 7.161], [7.542, 10.343, 9.4], [2.795, 9.296, 5.507], [6.253, 4.249, 11.314], [5.598, 9.187, 6.087], [7.738, 4.818, 10.904], [0.24, 7.899, 5.64], [10.358, 9.676, 12.696], [8.44, 3.326, 19.296], [6.434, 8.853, 13.613], [3.1, 6.935, 17.084], [9.818, 7.146, 15.81], [8.44, 10.327, 19.296], [4.601, 1.572, 19.793], [3.472, 6.589, 10.5], [1.936, 6.821, 20.888], [8.484, 1.574, 21.253], [10.968, 6.823, 19.494], [10.967, 3.323, 19.496], [8.268, 3.372, 17.178], [3.231, 5.072, 21.264], [1.936, 3.321, 20.888], [2.039, 1.274, 17.07], [4.468, 3.25, 15.682], [1.44, 3.627, 16.329], [8.483, 5.073, 21.251], [7.191, 3.32, 20.882], [4.945, 10.355, 15.824], [9.854, 5.072, 19.78], [3.152, 3.15, 17.173], [5.68, 8.374, 15.667], [8.423, 10.379, 17.198], [0.79, 1.571, 21.309], [1.764, 6.149, 15.997], [4.449, 1.536, 17.643], [6.044, 1.57, 21.314], [7.098, 8.654, 17.09], [3.238, 8.903, 15.122], [1.937, 10.32, 20.889], [0.789, 5.072, 21.31], [3.19, 6.825, 19.307], [9.577, 5.128, 17.501], [10.608, 5.172, 15.62], [7.0, 5.093, 17.517], [5.728, 5.023, 15.988], [10.966, 10.321, 19.497], [1.411, 1.526, 14.327], [6.958, 3.408, 15.59], [5.714, 10.321, 19.501], [7.19, 6.82, 20.882], [3.231, 1.575, 21.265], [6.043, 8.57, 21.314], [5.872, 1.648, 15.959], [9.854, 1.572, 19.781], [6.239, 4.271, 13.021], [3.189, 3.326, 19.305], [8.441, 6.825, 19.295], [8.245, 6.889, 17.132], [4.431, 8.515, 17.601], [3.231, 8.574, 21.262], [4.603, 8.571, 19.791], [1.803, 8.657, 17.112], [3.286, 10.18, 17.053], [6.043, 5.071, 21.313], [8.483, 8.573, 21.25], [9.574, 3.27, 15.625], [9.478, 4.376, 12.14], [10.903, 1.78, 15.995], [0.789, 8.57, 21.31], [5.714, 3.321, 19.501], [10.13, 10.291, 16.001], [7.191, 10.32, 20.883], [9.854, 8.571, 19.78], [4.524, 6.721, 15.664], [9.54, 8.595, 17.738], [7.139, 1.613, 17.488], [5.715, 6.82, 19.499], [4.601, 5.071, 19.792], [3.189, 10.327, 19.306], [4.152, 5.041, 17.578], [9.635, 1.659, 17.678], [6.353, 1.383, 13.68], [0.856, 9.137, 13.95], [6.975, 6.658, 15.52], [8.494, 4.07, 9.646], [7.373, 10.386, 13.786], [10.717, 8.626, 16.346], [3.864, -0.136, 11.424], [7.462, 10.666, 15.472]]}, "run_times": ["melt and quench of 2 cells with the learned potential PET-MAD, 64 runs (153 atoms): 2,022 to 5,559 s each on 4 vCPUs (AMD EPYC, Intel Xeon).", "r²SCAN relaxation, 128 runs (153 atoms): 87 to 717 s each on 16 vCPUs (AMD EPYC, Intel Xeon).", "HSE06 single point, 4 runs (153 atoms): 352 to 826 s each on 16 vCPUs (AMD EPYC, Intel Xeon)."]}